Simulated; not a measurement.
{"formula": "Fe3OF5", "space_group": "Pm", "property": "electric field gradients and quadrupole couplings", "method": {"name": "r²SCAN+U (U = 2.5 eV on Fe)", "program": "dft", "known_error": "In our tests on 74 crystals, none a known magnet or with a U, 83 quadrupole couplings lay typically 10% from the measured ones, but small ones can be far off, and in four salts with nearly degenerate d orbitals Fe's Mössbauer splittings were mostly 1.6 to 3 times too large."}, "notes": ["The gradients are for atoms at rest. Vzz is the tensor's principal value of largest size. A coupling is the size of eQVzz/h, for the isotope's tabulated quadrupole moment Q (Stone, IAEA, INDC(NDS)-0833, 2021). A site's number counts its element's sites in the structure's order.", "The gradients are those of the magnetic state, whose order, uneven filling of the orbitals or slight distortion can give a site a gradient or an asymmetry that the structure's symmetry forbids. Where it makes a site's atoms differ, the largest is given. An NQR line leaves out the hyperfine field of that order, which would split it.", "The remaining notes are on the crystal's structure and ground state.", "In our tests on five chlorides and bromides, the gap in r²SCAN with a U was up to 1.5 eV too narrow. We have tested no fluoride, whose gap may be several eV too narrow.", "r²SCAN+U can choose the wrong magnetic order, or give one to a crystal that really has none."], "caution": "Some of these results are doubtful; see the notes after them.", "structure": {"cell": {"a": 6.7, "b": 3.146, "c": 10.58, "beta": 108.28}, "sites": [["Fe", "1a", 0, 0, 0], ["Fe", "1a", 0.297, 0, 0.6512], ["Fe", "1a", 0.6326, 0, 0.325], ["Fe", "1b", 0.144, 0.5, 0.3502], ["Fe", "1b", 0.4535, 0.5, 0.9896], ["Fe", "1b", 0.8027, 0.5, 0.6648], ["O", "1a", 0.1974, 0, 0.4568], ["O", "1b", 0.1641, 0.5, -0.0009], ["F", "1a", 0.0648, 0, 0.2003], ["F", "1a", 0.4105, 0, 0.8528], ["F", "1a", 0.546, 0, 0.1289], ["F", "1a", 0.7337, 0, 0.5229], ["F", "1a", 0.8626, 0, 0.805], ["F", "1b", 0.0974, 0.5, 0.6682], ["F", "1b", 0.4204, 0.5, 0.3196], ["F", "1b", 0.5074, 0.5, 0.6588], ["F", "1b", 0.7792, 0.5, 0.0008], ["F", "1b", 0.8396, 0.5, 0.3235]], "relaxed_in": "r²SCAN+U (U = 2.5 eV on Fe)", "starting_structure": "a calculated one from the Alexandria database"}, "values": {"sites": {"Fe1": {"Vzz_1e21_V_per_m2": -7.47, "asymmetry": 0.16}, "Fe2": {"Vzz_1e21_V_per_m2": 14.9, "asymmetry": 0.12}, "Fe3": {"Vzz_1e21_V_per_m2": 16.1, "asymmetry": 0.09}, "Fe4": {"Vzz_1e21_V_per_m2": -7.58, "asymmetry": 0.44}, "Fe5": {"Vzz_1e21_V_per_m2": 17.3, "asymmetry": 0.11}, "Fe6": {"Vzz_1e21_V_per_m2": 15.4, "asymmetry": 0.07}, "O1": {"Vzz_1e21_V_per_m2": -4.49, "asymmetry": 0.17, "Vzz_axis": "along a", "isotope": "17O", "quadrupole_coupling_size_MHz": 2.78, "highest_NQR_line_MHz": 0.828}, "O2": {"Vzz_1e21_V_per_m2": -4.56, "asymmetry": 0.15, "Vzz_axis": "at 88° to its shortest bond (to Fe)", "isotope": "17O", "quadrupole_coupling_size_MHz": 2.82, "highest_NQR_line_MHz": 0.842}, "F1": {"Vzz_1e21_V_per_m2": -7.89, "asymmetry": 0.63}, "F2": {"Vzz_1e21_V_per_m2": -6.06, "asymmetry": 0.71}, "F3": {"Vzz_1e21_V_per_m2": -6.3, "asymmetry": 0.86}, "F4": {"Vzz_1e21_V_per_m2": -6.34, "asymmetry": 0.86}, "F5": {"Vzz_1e21_V_per_m2": 7.11, "asymmetry": 0.87}, "F6": {"Vzz_1e21_V_per_m2": -6.08, "asymmetry": 0.83}, "F7": {"Vzz_1e21_V_per_m2": 6.84, "asymmetry": 0.92}, "F8": {"Vzz_1e21_V_per_m2": -6.22, "asymmetry": 0.82}, "F9": {"Vzz_1e21_V_per_m2": -7.68, "asymmetry": 0.27}, "F10": {"Vzz_1e21_V_per_m2": 6.99, "asymmetry": 0.92}}}, "ground_state": {"method": "r²SCAN+U", "program": "dft", "energy_above_hull_meV_per_atom": 27, "magnetic_order": "ferrimagnetic"}, "notes_on_the_results": {"notes": ["By Löwdin's projections, O1's p orbital along the axis of Vzz holds 1.80 electrons, and the two across it 1.70 each on average; O2's p orbital along the axis of Vzz holds 1.80 electrons, and the two across it 1.70 each on average. These counts move charge from anions to cations, so they compare only between sites with like neighbours, and to about 0.03 electron. In our tests an imbalance of under 0.2 electron followed the gradient poorly.", "Where the asymmetry is near 1, Vzz's sign and axis say little.", "The remaining notes are on the crystal's structure and ground state.", "Another structure of this formula, one from the Materials Project in space group C2/m, lies 13 meV per atom below the crystal.", "Its opposed Fe moments are equal, as in an antiferromagnet, and it counts as ferrimagnetic only because no symmetry relates their sites.", "In rougher runs, whose k-points may differ, another magnetic order lies only 3.2 meV per Fe above the one that is given, and has a gap in r²SCAN+U that is about 0.4 eV wider.", "The electrons with a U may settle in several states, and this is the lowest that a search found in this cell."]}, "run_times": {"this_property": ["r²SCAN+U single point with electric field gradients (18 atoms, 240 k-points, spin-polarised): 73 s on 16 vCPUs (AMD EPYC).", "r²SCAN+U single point (18 atoms, 240 k-points, spin-polarised): 84 s on 16 vCPUs (AMD EPYC).", "Together these used 42 vCPU-minutes."]}}